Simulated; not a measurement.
{"series": "Exchange of OMe in SiMe3(OMe) with a co-reactant, in the gas", "what_changes": "the co-reactant", "about": "These values are gathered from the members' own records, and the series may have further members that aren't given here. A pair of members is compared in the methods that have both. The methods disagree on it if two put it in opposite orders, each by more than any stated margin, and it's otherwise too close to tell if one is within that margin. Signs are counted likewise. A percentage is null where the mean size is within the margin. Agreement between methods doesn't show that they're right.", "quantities": [{"quantity": "the reaction's enthalpy at 298 K, in kJ/mol", "methods_and_checks": ["Single points, in Gaussian bases, on PBE0-D3(BJ) structures, with shared vibrational and spin–orbit terms. CCSD(T) is in a triple-zeta basis, with MP2's correction to quadruple zeta. A member may never have been made. The check that follows covers only the members that are marked as within it. On 30 measured exchange enthalpies (nearly all the mean, per ligand, of replacing all of a centre's halides, methyls or hydrides with HF or water), ωB97M-V is off by a mean of 5 kJ/mol (11%), and passes the marks that were set beforehand."], "members": [{"member": "HF, which leaves F on the centre and gives H–OMe", "ωB97M-V": -45.9, "PBE0-D3(BJ)": -44.4, "r²SCAN-D4": -48.6, "ωB97M(2)": -44.9, "CCSD(T)": -43.4}, {"member": "NH3, which leaves NH2 on the centre and gives H–OMe", "ωB97M-V": 50.4, "PBE0-D3(BJ)": 47.1, "r²SCAN-D4": 52.0, "ωB97M(2)": 50.6, "CCSD(T)": 51.5}, {"member": "H2O, which leaves OH on the centre and gives H–OMe", "ωB97M-V": 4.5, "PBE0-D3(BJ)": 3.9, "r²SCAN-D4": 3.5, "ωB97M(2)": 4.7, "CCSD(T)": 5.8}], "agreement": {"margin": 4.0, "all methods": {"on_each_member's_sign": {"agree": 2, "disagree": 0, "too_close_to_tell": 1}, "on_each_pair's_order": {"agree": 3, "disagree": 0}}, "PBE0-D3(BJ) against ωB97M-V": {"on_each_member's_sign": {"agree": 2, "disagree": 0, "too_close_to_tell": 1}, "on_each_pair's_order": {"agree": 3, "disagree": 0}, "mean_difference": -0.8, "mean_absolute_difference_as_percent_of_the_mean_size": 5.4, "mean_absolute_difference_in_changes_between_members_as_percent_of_their_mean_size": 5.0}, "r²SCAN-D4 against ωB97M-V": {"on_each_member's_sign": {"agree": 2, "disagree": 0, "too_close_to_tell": 1}, "on_each_pair's_order": {"agree": 3, "disagree": 0}, "mean_difference": -0.7, "mean_absolute_difference_as_percent_of_the_mean_size": 5.3, "mean_absolute_difference_in_changes_between_members_as_percent_of_their_mean_size": 4.5}, "ωB97M(2) against ωB97M-V": {"on_each_member's_sign": {"agree": 3, "disagree": 0}, "on_each_pair's_order": {"agree": 3, "disagree": 0}, "mean_difference": 0.467, "mean_absolute_difference_as_percent_of_the_mean_size": 1.4, "mean_absolute_difference_in_changes_between_members_as_percent_of_their_mean_size": 0.8}, "CCSD(T) against ωB97M-V": {"on_each_member's_sign": {"agree": 3, "disagree": 0}, "on_each_pair's_order": {"agree": 3, "disagree": 0}, "mean_difference": 1.63, "mean_absolute_difference_as_percent_of_the_mean_size": 4.9, "mean_absolute_difference_in_changes_between_members_as_percent_of_their_mean_size": 1.5}}}, {"quantity": "the saddle point's enthalpy over the separate reactants at 298 K, in kJ/mol", "methods_and_checks": ["Single points, in Gaussian bases, on PBE0-D3(BJ) structures, with shared vibrational and spin–orbit terms. CCSD(T) is in a triple-zeta basis, with MP2's correction to quadruple zeta. A member may never have been made. The check that follows covers only the members that are marked as within it. A check on 9 measured activation energies (of β-hydride elimination from alkyls of B, Al and Ga, and of the decay of SiH4, Si2H6 and GeH4) missed its marks, as only 5 gave a saddle in PBE0. With ωB97M-V added for such saddles, 9 of the same cases give one, and ωB97M-V is off by a mean of 10 kJ/mol (6.3%), and most on Si2H6, whose saddle lies under its products. Its changes between like molecules are 83% off, and too few are clear for a verdict. Any complex of the two reactants isn't calculated here. Where a Lewis acid meets a base such as NH3 or H2O, the barrier from their complex can be higher by 100 kJ/mol or more."], "members": [{"member": "HF, which leaves F on the centre and gives H–OMe", "ωB97M-V": 65.9, "PBE0-D3(BJ)": 67.5, "r²SCAN-D4": 59.9, "ωB97M(2)": 71.4, "CCSD(T)": 76.1}, {"member": "NH3, which leaves NH2 on the centre and gives H–OMe", "ωB97M-V": 142.5, "PBE0-D3(BJ)": 132.0, "r²SCAN-D4": 132.9, "ωB97M(2)": 146.1, "CCSD(T)": 147.9}, {"member": "H2O, which leaves OH on the centre and gives H–OMe", "ωB97M-V": 120.3, "PBE0-D3(BJ)": 116.8, "r²SCAN-D4": 112.6, "ωB97M(2)": 124.4, "CCSD(T)": 125.6}], "agreement": {"margin": 4.0, "all methods": {"on_each_member's_sign": {"agree": 3, "disagree": 0}, "on_each_pair's_order": {"agree": 3, "disagree": 0}}, "PBE0-D3(BJ) against ωB97M-V": {"on_each_member's_sign": {"agree": 3, "disagree": 0}, "on_each_pair's_order": {"agree": 3, "disagree": 0}, "mean_difference": -4.13, "mean_absolute_difference_as_percent_of_the_mean_size": 4.7, "mean_absolute_difference_in_changes_between_members_as_percent_of_their_mean_size": 15.8}, "r²SCAN-D4 against ωB97M-V": {"on_each_member's_sign": {"agree": 3, "disagree": 0}, "on_each_pair's_order": {"agree": 3, "disagree": 0}, "mean_difference": -7.77, "mean_absolute_difference_as_percent_of_the_mean_size": 7.1, "mean_absolute_difference_in_changes_between_members_as_percent_of_their_mean_size": 4.7}, "ωB97M(2) against ωB97M-V": {"on_each_member's_sign": {"agree": 3, "disagree": 0}, "on_each_pair's_order": {"agree": 3, "disagree": 0}, "mean_difference": 4.4, "mean_absolute_difference_as_percent_of_the_mean_size": 4.0, "mean_absolute_difference_in_changes_between_members_as_percent_of_their_mean_size": 2.5}, "CCSD(T) against ωB97M-V": {"on_each_member's_sign": {"agree": 3, "disagree": 0}, "on_each_pair's_order": {"agree": 3, "disagree": 0}, "mean_difference": 6.97, "mean_absolute_difference_as_percent_of_the_mean_size": 6.4, "mean_absolute_difference_in_changes_between_members_as_percent_of_their_mean_size": 6.4}}}]}